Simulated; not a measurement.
{"formula": "Ti3B4", "space_group": "Immm", "property": "vacancy", "of": {"defect": "B vacancy", "site": ["B", "4i", 0, 0, 0.4356], "charge": 0}, "method": {"name": "r²SCAN supercell, relaxed in a fixed cell", "program": "dft", "known_error": "In 25 pure metals the vacancy's energy was 0.3 eV from the measured one on average and up to 1.1 eV off; no alloy or metallic compound was checked, and of magnetic compounds only two oxides, whose O vacancies were 0.3 and 0.9 eV too high."}, "notes": ["It is in a supercell of 105 atoms that repeats every 9.8 Å.", "In the compound the chemical potential of B is at most its element's, and wherever it is lower, the vacancy costs less by as much.", "An element's sites are numbered in the order in which the structure lists them."], "structure": {"cell": {"a": 3.032, "b": 3.258, "c": 13.72}, "sites": [["Ti", "2a", 0, 0, 0], ["Ti", "4j", 0.5, 0, 0.1852], ["B", "4i", 0, 0, 0.4356], ["B", "4j", 0.5, 0, 0.3682]], "relaxed_in": "r²SCAN", "starting_structure": "a calculated one from the Materials Project"}, "values": {"formation_energy_with_its_atom_put_in_its_element_eV": 3.68, "the_same_with_no_atom_moved_eV": 4.0, "element_as": "α-rhombohedral B (space group R-3m)", "change_of_net_moment_muB": 0.0}, "ground_state": {"method": "r²SCAN", "program": "dft", "energy_above_hull_meV_per_atom": 0, "magnetic_order": "none"}, "notes_on_the_results": {"notes": ["Of the sites that DFT relaxed, the cheapest is B1.", "Relaxing moves the nearest atoms: 3 B by 0.06 to 0.16 Å outwards.", "A learned potential (PET-OMat) gave DFT its first guesses, and found no other low minimum by pushing the atoms around this vacancy. Also relaxed: B2, 0.04 eV higher (its largest move is B's 0.11 Å)."]}, "run_times": {"this_property": ["The learned potential PET-OMat, relaxations of a supercell with a vacancy (104 atoms, 2 defect positions): 37 s on 16 vCPUs (AMD EPYC).", "r²SCAN relaxation in a fixed cell, 3 runs (3×3×3 k-mesh): from 3.0 min (105 atoms, 4 steps) to 10 min (104 atoms, 4 steps) on 16 vCPUs, summing to 21 min.", "r²SCAN single point, 9 runs: from 22 s (7 atoms, 2,160 k-points) to 6.4 min (104 atoms, 3×3×3 k-mesh, spin-polarised) on 16 vCPUs, summing to 29 min.", "r²SCAN single point (7 atoms, 405 k-points): 5 s on 4 vCPUs (Intel Xeon).", "Together these used 13 vCPU-hours.", "Its runs, timed or not, include those on the perfect crystal, but not any shared ones behind its element's energy."]}}